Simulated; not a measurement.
{"material": "Pd(111) on BeO(10−10) (wurtzite structure)", "family": "metal films on oxides and halides", "design": {"metal": "Pd(111)", "substrate": "BeO(10-10)"}, "interface": "Pd(111) on BeO(10−10) (wurtzite structure)", "metal_structure": "fcc", "model": "A clean film on a clean face, at 0 K. It is strained to a common cell with at least six of its atoms to a layer, and never to a smaller one or a multiple of that, even where the two lattices match, so it usually meets the face at many different sites. The work of adhesion is the work to part them, or twice the metal's surface energy if that is less. The contact angle follows from it by the Young–Dupré equation.", "method": "r²SCAN+rVV10 with PAW at 450 eV, in the DFT code. The learned potential PET-MAD searched for the face's reconstruction and the film's placing, and DFT relaxed the lowest that it found, with the ceramic's lower half held and the film's outer layers rigid. There is no dipole correction. Each material's crystal and surface energy, and an insulator's band edges, were calculated once beforehand, and aren't among this design's timed runs.", "check_against_measurements": {"summary": "The work of adhesion was compared with published wetting, mostly read at second hand (Harding 1970, Ogino 1973, Li 1992, Gladkikh 2015, and others). Nearly all is of liquid drops, whose works were divided by 0.78, the median ratio of the liquids' measured tensions to the calculated surface energies. On 46 pairs, changes were 0.73 J/m² off, against 0.84 for predicting none, but changes of substrate alone were no better than predicting none, and Fe, Co and Ni on silica came out about 1 J/m² too low. So the least change is supported only for a change of metal. A single contact angle, fitted to all pairs, does better, at 0.60. Pairs that reacted in the laboratory were left out, though some are allowed here, such as Ti on MgO. The angle was not scored, and the height and the barrier are unchecked. Three pairs that were found later, on Y₂O₃ and BaTiO₃, were missed by 0.4 to 0.6 J/m², and leave those figures nearly as they are. Only 16 of the listed crystals were compared, so the rest are unchecked, as are films of Sb, Bi and compounds.", "properties": {"work of adhesion": {"bar": "missed, with an error in a change of 0.73 J/m² where at most 0.45 was allowed, and 73% of signs right where 80% were needed", "least_change_taken_as_resolved": "0.8 J/m²"}}, "failed": {"a work of adhesion's change between two substrates": "an error in a change of 0.68 J/m², against a bar of 0.45 and 0.60 for predicting no change"}}, "work_of_adhesion_J_per_m2": 0.9, "work_to_part_J_per_m2": 0.9, "work_to_part_before_sides_relax_J_per_m2": 1.1, "work_to_part_by_PET_MAD_J_per_m2": 0.61, "contact_angle_degrees": 122, "metal_surface_energy_J_per_m2": 1.89, "ceramic_surface_energy_mean_of_both_faces_J_per_m2": 1.71, "first_layer_above_highest_ceramic_atom_angstrom": 2.35, "first_layer_to_nearest_ceramic_atom": {"Pd–Be": {"least_angstrom": 2.55, "mean_angstrom": 2.81}, "Pd–O": {"least_angstrom": 2.28, "mean_angstrom": 2.77}}, "in_the_top_angstrom_of_a_cell_of_the_bare_face": "2 O and 2 Be", "area_angstrom2": 70.3, "film_principal_strains": [0.0452, -0.0673], "angle_as_laid_between_film_shortest_in_plane_bond_and_face_shortest_repeat_degrees": 18.0, "k_mesh": [4, 3, 1], "electron_barrier_with_HSE06_edges_eV": 5.85, "ceramic_HSE06_gap_on_its_mesh_eV": 9.63, "barrier_range_over_the_middle_atoms_eV": 0.54, "barrier_definition": "The bulk's HSE06 conduction edge, lined up on the electrostatic potential at the slab's middle atoms, less the slab's r²SCAN+rVV10 Fermi level. The range is the span of those atoms' line-ups. That span is between single sites of a thin, relaxed slab, and isn't the mean's error. In 173 test designs the innermost atoms alone moved the mean by at most about 0.25 eV.", "bulk_HSE06_and_r2SCAN_edges_seconds_on_16_CPUs": 11, "structure_relaxed_by_PET_MAD": {"cell_angstrom": [[5.373, 4.362, 0.0], [-5.373, 8.725, 0.0], [0.0, 0.0, 27.838]], "elements": ["Be", "Be", "Be", "Be", "Be", "Be", "O", "O", "O", "O", "O", "O", "Be", "Be", "Be", "Be", "Be", "Be", "O", "O", "O", "O", "O", "O", "Be", "Be", "Be", "Be", "Be", "Be", "O", "O", "O", "O", "O", "O", "Be", "Be", "Be", "Be", "Be", "Be", "O", "O", "O", "O", "O", "O", "Be", "Be", "Be", "Be", "Be", "Be", "O", "O", "O", "O", "O", "O", "Be", "Be", "Be", "Be", "Be", "Be", "O", "O", "O", "O", "O", "O", "Be", "Be", "Be", "Be", "Be", "Be", "O", "O", "O", "O", "O", "O", "Be", "Be", "Be", "Be", "Be", "Be", "O", "O", "O", "O", "O", "O", "Pd", "Pd", "Pd", "Pd", "Pd", "Pd", "Pd", "Pd", "Pd", "Pd", "Pd", "Pd", "Pd", "Pd", "Pd", "Pd", "Pd", "Pd", "Pd", "Pd", "Pd", "Pd", "Pd", "Pd", "Pd", "Pd", "Pd", "Pd", "Pd", "Pd", "Pd", "Pd", "Pd", "Pd", "Pd", "Pd", "Pd", "Pd", "Pd", "Pd", "Pd", "Pd", "Pd", "Pd"], "positions_angstrom": [[-0.0, 3.52, 5.75], [-0.0, 7.883, 5.75], [-2.687, 7.883, 5.75], [2.686, 3.52, 5.75], [2.686, 7.883, 5.75], [-0.0, 12.245, 5.75], [-0.001, 6.415, 5.5], [-0.001, 10.778, 5.5], [-2.688, 10.778, 5.5], [2.686, 6.415, 5.5], [-2.688, 6.415, 5.5], [-0.001, 2.053, 5.5], [-1.344, 5.857, 6.079], [-1.344, 10.22, 6.079], [1.343, 1.495, 6.079], [1.343, 5.857, 6.079], [1.343, 10.22, 6.079], [4.029, 5.857, 6.079], [-1.344, 8.573, 6.15], [4.029, 4.211, 6.15], [1.342, 4.211, 6.15], [1.342, 8.573, 6.15], [-4.031, 8.573, 6.15], [-1.344, 4.211, 6.15], [-1.344, 4.408, 7.84], [-1.344, 8.771, 7.84], [-4.03, 8.771, 7.84], [1.343, 4.408, 7.84], [1.343, 8.771, 7.84], [4.03, 4.408, 7.84], [-1.344, 6.016, 7.819], [-1.344, 10.378, 7.819], [1.343, 1.653, 7.819], [1.343, 6.016, 7.819], [1.343, 10.378, 7.819], [4.03, 6.016, 7.819], [-0.0, 6.549, 8.544], [-0.0, 10.911, 8.544], [2.687, 2.186, 8.544], [2.687, 6.549, 8.544], [-2.687, 6.549, 8.544], [-0.0, 2.186, 8.544], [-0.0, 8.196, 8.544], [-0.0, 12.559, 8.544], [2.687, 3.834, 8.544], [2.687, 8.196, 8.544], [-2.687, 8.196, 8.544], [-0.0, 3.834, 8.544], [0.0, 4.376, 10.129], [-0.002, 8.734, 10.129], [-2.686, 8.732, 10.129], [2.686, 4.374, 10.13], [-2.687, 4.374, 10.127], [-0.0, 0.008, 10.131], [-0.0, 6.01, 10.136], [-0.002, 10.371, 10.142], [-2.687, 10.373, 10.142], [2.688, 6.012, 10.138], [-2.687, 6.007, 10.136], [0.003, 1.649, 10.14], [-1.346, 6.569, 10.834], [-1.345, 10.939, 10.837], [1.346, 2.214, 10.836], [1.34, 6.576, 10.828], [-4.028, 6.569, 10.834], [-1.34, 2.213, 10.828], [-1.342, 8.186, 10.85], [4.025, 3.834, 10.858], [1.341, 3.837, 10.867], [1.348, 8.194, 10.853], [-4.029, 8.188, 10.849], [-1.341, 3.837, 10.862], [-1.346, 3.678, 12.538], [-1.346, 8.038, 12.537], [-4.026, 8.04, 12.535], [1.347, 3.686, 12.553], [1.334, 8.042, 12.538], [4.035, 3.69, 12.551], [-1.35, 6.39, 12.534], [-1.346, 10.775, 12.542], [1.347, 2.053, 12.54], [1.336, 6.4, 12.52], [1.348, 10.757, 12.533], [4.037, 6.407, 12.519], [-0.004, 5.776, 13.071], [-0.001, 10.113, 13.025], [-2.685, 10.118, 13.051], [2.69, 5.782, 13.025], [-2.692, 5.75, 13.085], [0.007, 1.391, 13.036], [-0.002, 8.6, 13.155], [0.007, 12.967, 13.154], [2.683, 4.264, 13.184], [2.684, 8.573, 13.198], [-2.683, 8.604, 13.154], [-0.006, 4.242, 13.198], [-3.015, 13.63, 15.463], [-2.56, 16.47, 15.437], [-4.508, 18.443, 15.568], [-1.073, 11.649, 15.582], [-0.096, 17.213, 15.446], [-2.054, 19.237, 15.559], [-4.027, 21.199, 15.555], [-0.591, 14.458, 15.553], [-4.985, 15.638, 15.529], [-1.585, 21.984, 15.566], [1.857, 15.223, 15.568], [-2.628, 12.22, 17.835], [-2.155, 15.013, 17.754], [-4.078, 16.966, 17.834], [-6.043, 18.948, 17.84], [0.292, 15.802, 17.808], [-1.638, 17.759, 17.806], [-3.597, 19.746, 17.827], [-0.186, 13.015, 17.844], [0.8, 18.547, 17.778], [-1.145, 20.532, 17.844], [-3.116, 22.528, 17.845], [-2.196, 10.741, 20.091], [-1.708, 13.517, 20.091], [-3.662, 15.5, 20.091], [-5.616, 17.483, 20.091], [0.734, 14.31, 20.091], [-1.22, 16.293, 20.091], [-3.174, 18.276, 20.091], [-5.127, 20.259, 20.091], [1.223, 17.086, 20.091], [-0.731, 19.069, 20.091], [-2.685, 21.052, 20.091], [-3.174, 13.914, 22.338], [-2.685, 16.69, 22.338], [-4.639, 18.673, 22.338], [-1.22, 11.931, 22.338], [-0.243, 17.483, 22.338], [-2.197, 19.466, 22.338], [-4.15, 21.449, 22.338], [-0.731, 14.707, 22.338], [-5.128, 15.897, 22.338], [-1.708, 22.242, 22.338], [1.711, 15.5, 22.338]]}, "structure_relaxed_by_DFT": {"cell_angstrom": [[5.373, 4.362, 0.0], [-5.373, 8.725, 0.0], [0.0, 0.0, 27.838]], "elements": ["Be", "Be", "Be", "Be", "Be", "Be", "O", "O", "O", "O", "O", "O", "Be", "Be", "Be", "Be", "Be", "Be", "O", "O", "O", "O", "O", "O", "Be", "Be", "Be", "Be", "Be", "Be", "O", "O", "O", "O", "O", "O", "Be", "Be", "Be", "Be", "Be", "Be", "O", "O", "O", "O", "O", "O", "Be", "Be", "Be", "Be", "Be", "Be", "O", "O", "O", "O", "O", "O", "Be", "Be", "Be", "Be", "Be", "Be", "O", "O", "O", "O", "O", "O", "Be", "Be", "Be", "Be", "Be", "Be", "O", "O", "O", "O", "O", "O", "Be", "Be", "Be", "Be", "Be", "Be", "O", "O", "O", "O", "O", "O", "Pd", "Pd", "Pd", "Pd", "Pd", "Pd", "Pd", "Pd", "Pd", "Pd", "Pd", "Pd", "Pd", "Pd", "Pd", "Pd", "Pd", "Pd", "Pd", "Pd", "Pd", "Pd", "Pd", "Pd", "Pd", "Pd", "Pd", "Pd", "Pd", "Pd", "Pd", "Pd", "Pd", "Pd", "Pd", "Pd", "Pd", "Pd", "Pd", "Pd", "Pd", "Pd", "Pd", "Pd"], "positions_angstrom": [[-0.0, 3.52, 5.75], [-0.0, 7.883, 5.75], [-2.687, 7.883, 5.75], [2.686, 3.52, 5.75], [2.686, 7.883, 5.75], [-0.0, 12.245, 5.75], [-0.001, 6.415, 5.5], [-0.001, 10.778, 5.5], [-2.688, 10.778, 5.5], [2.686, 6.415, 5.5], [-2.688, 6.415, 5.5], [-0.001, 2.053, 5.5], [-1.344, 5.857, 6.079], [-1.344, 10.22, 6.079], [1.343, 1.495, 6.079], [1.343, 5.857, 6.079], [1.343, 10.22, 6.079], [4.029, 5.857, 6.079], [-1.344, 8.573, 6.15], [4.029, 4.211, 6.15], [1.342, 4.211, 6.15], [1.342, 8.573, 6.15], [-4.031, 8.573, 6.15], [-1.344, 4.211, 6.15], [-1.344, 4.408, 7.84], [-1.344, 8.771, 7.84], [-4.03, 8.771, 7.84], [1.343, 4.408, 7.84], [1.343, 8.771, 7.84], [4.03, 4.408, 7.84], [-1.344, 6.016, 7.819], [-1.344, 10.378, 7.819], [1.343, 1.653, 7.819], [1.343, 6.016, 7.819], [1.343, 10.378, 7.819], [4.03, 6.016, 7.819], [-0.0, 6.549, 8.544], [-0.0, 10.911, 8.544], [2.687, 2.186, 8.544], [2.687, 6.549, 8.544], [-2.687, 6.549, 8.544], [-0.0, 2.186, 8.544], [-0.0, 8.196, 8.544], [-0.0, 12.559, 8.544], [2.687, 3.834, 8.544], [2.687, 8.196, 8.544], [-2.687, 8.196, 8.544], [-0.0, 3.834, 8.544], [0.001, 4.374, 10.133], [-0.002, 8.732, 10.134], [-2.686, 8.731, 10.134], [2.686, 4.373, 10.134], [-2.686, 4.372, 10.131], [0.0, 0.007, 10.136], [-0.001, 6.01, 10.132], [-0.003, 10.372, 10.141], [-2.687, 10.374, 10.14], [2.687, 6.012, 10.135], [-2.687, 6.008, 10.133], [0.003, 1.65, 10.137], [-1.346, 6.561, 10.841], [-1.346, 10.935, 10.845], [1.345, 2.209, 10.845], [1.339, 6.568, 10.835], [-4.027, 6.564, 10.841], [-1.34, 2.207, 10.835], [-1.344, 8.184, 10.841], [4.025, 3.834, 10.849], [1.341, 3.836, 10.857], [1.347, 8.193, 10.841], [-4.028, 8.188, 10.841], [-1.34, 3.836, 10.85], [-1.344, 3.687, 12.536], [-1.346, 8.044, 12.535], [-4.022, 8.049, 12.535], [1.344, 3.696, 12.552], [1.336, 8.049, 12.533], [4.034, 3.701, 12.551], [-1.349, 6.395, 12.521], [-1.347, 10.783, 12.532], [1.347, 2.058, 12.529], [1.334, 6.405, 12.508], [1.352, 10.763, 12.522], [4.038, 6.41, 12.508], [-0.006, 5.79, 13.098], [-0.001, 10.132, 13.033], [-2.687, 10.138, 13.076], [2.688, 5.796, 13.034], [-2.688, 5.759, 13.101], [0.008, 1.407, 13.061], [-0.002, 8.618, 13.119], [0.009, 12.977, 13.126], [2.682, 4.278, 13.158], [2.685, 8.582, 13.162], [-2.679, 8.619, 13.134], [-0.006, 4.253, 13.173], [-2.993, 13.583, 15.46], [-2.55, 16.42, 15.434], [-4.5, 18.392, 15.555], [-1.06, 11.609, 15.567], [-0.084, 17.177, 15.447], [-2.051, 19.197, 15.552], [-4.017, 21.155, 15.548], [-0.572, 14.428, 15.548], [-4.976, 15.589, 15.522], [-1.573, 21.927, 15.539], [1.875, 15.182, 15.555], [-2.624, 12.227, 17.814], [-2.154, 15.007, 17.734], [-4.085, 16.961, 17.813], [-6.046, 18.944, 17.814], [0.296, 15.804, 17.784], [-1.645, 17.747, 17.79], [-3.602, 19.747, 17.807], [-0.18, 13.011, 17.824], [0.797, 18.538, 17.761], [-1.152, 20.541, 17.82], [-3.114, 22.525, 17.821], [-2.208, 10.764, 20.054], [-1.719, 13.54, 20.054], [-3.673, 15.523, 20.054], [-5.627, 17.506, 20.054], [0.723, 14.333, 20.054], [-1.231, 16.316, 20.054], [-3.185, 18.299, 20.054], [-5.138, 20.282, 20.054], [1.212, 17.109, 20.054], [-0.742, 19.092, 20.054], [-2.696, 21.075, 20.054], [-3.185, 13.937, 22.301], [-2.696, 16.713, 22.301], [-4.65, 18.696, 22.301], [-1.231, 11.954, 22.301], [-0.254, 17.506, 22.301], [-2.208, 19.489, 22.301], [-4.162, 21.472, 22.301], [-0.742, 14.73, 22.301], [-5.139, 15.92, 22.301], [-1.719, 22.265, 22.301], [1.7, 15.523, 22.301]]}, "run_times": ["search of a film's placings with PET-MAD (140 atoms): 53 s on 16 vCPUs (AMD EPYC).", "r²SCAN+rVV10 relaxation of a slab, 5 runs (44 to 140 atoms): 55 to 420 s each on 16 vCPUs (AMD EPYC, Intel Xeon).", "r²SCAN+rVV10 levels of a slab (140 atoms): 118 s on 16 vCPUs (AMD EPYC)."]}